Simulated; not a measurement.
{"formula": "La5Pd2O12", "space_group": "C2/m", "property": "surface energy and work function", "of": {"face": "(1 0 0)", "terminations": ["LaPd2O4, with 4 O at 1.94 Å beneath it as cut", "4 O, with 2 La at 0.46 Å beneath it as cut"]}, "method": {"name": "r²SCAN on a slab", "program": "dft", "known_error": "In our r²SCAN tests on four faces of Fe and Ni, work functions were 0.25 to 1.0 eV too low, and Fe's mean surface energy matched measurement; other magnets' are untested."}, "notes": ["The slab was started in the crystal's magnetic order, and no other was tried at the face.", "The surface stress is rough: in our test on one face of a metal, it went from 0.8 to 1.9 N/m with the mesh and the thickness.", "The cut breaks 8.5 La–O (2.43 to 2.51 Å) and 4.3 Pd–O (1.98 Å) bonds per nm², for the two new faces together.", "The slab's two sides differ, so its energy and stress are their means, and any pair of numbers is in the order of the terminations.", "The slab is bare and stoichiometric. A learned potential (PET-OMat) chose its cut and starting positions, from which r²SCAN relaxed it, with its middle held. A reconstruction may have been missed, and no other thickness was tried.", "The remaining notes are on the crystal's structure and ground state.", "Without a U, r²SCAN can turn an insulating oxide or halide with moments into a metal.", "r²SCAN can give a metal moments that are too large, or that the real one lacks, and can choose the wrong order."], "structure": {"cell": {"a": 12.972, "b": 6.096, "c": 7.704, "beta": 107.12}, "sites": [["La", "2a", 0, 0, 0], ["La", "4i", 0.305, 0, 0.6628], ["La", "4i", 0.3068, 0, 0.1433], ["Pd", "4h", 0, 0.2457, 0.5], ["O", "4i", 0.0001, 0, 0.669], ["O", "4i", 0.499, 0, 0.6701], ["O", "8j", 0.1536, 0.2477, 0.0773], ["O", "8j", 0.1599, 0.261, 0.5794]], "relaxed_in": "r²SCAN", "starting_structure": "a guess, made by putting other elements into another crystal's structure, and relaxing or resizing it with learned potentials", "slab": {"atoms": 38, "thickness_A": 12.4, "surface_cell": {"a": 6.1, "b": 7.7, "gamma": 90.0}}}, "values": {"mean_surface_energy_J_per_m2": 1.23, "work_function_eV": [4.06, 6.17], "mean_tensile_surface_stress_averaged_over_directions_N_per_m": 0.6, "outer_atoms_move_out_from_slab_middle_A": [{"O": {"least": 0.04, "greatest": 0.15}, "Pd": -0.01, "La": -0.19}, {"O": -0.13}]}, "ground_state": {"method": "r²SCAN", "program": "dft", "energy_above_hull_meV_per_atom": 0, "magnetic_order": "ferromagnetic"}, "run_times": {"this_property": ["The learned potential PET-OMat, first guess at the structure, which DFT may not use (19 atoms): 8 s on 4 vCPUs (Intel Xeon).", "The learned potential PET-OMat, screening and relaxations of candidate slabs, 3 runs (at most 96 atoms): from 1.7 min (1 face) to 4.3 min (14 faces) on 16 vCPUs, summing to 9.1 min.", "r²SCAN relaxation in a fixed cell, 3 runs (spin-polarised, cell with vacuum): from 1.9 min (38 atoms, 30 k-points, 6 steps) to 3.8 min (76 atoms, 18 k-points, 5 steps) on 16 vCPUs (AMD EPYC), summing to 7.9 min.", "r²SCAN single point, 6 runs (spin-polarised): from 77 s (19 atoms, 9×9×9 k-mesh) to 6.5 min (76 atoms, 40 k-points, cell with vacuum) on 16 vCPUs (AMD EPYC), summing to 17 min.", "Together these used 9.2 vCPU-hours.", "These runs were for 3 cuts of its faces together."]}}